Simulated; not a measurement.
{"fragment": "CCHC(C)CHCHCC", "formula": "C8H3", "covered_by": "CN*, 2 in the cell, or 2.0 a nm²", "face": "Ru(0001)", "about": "Part of a network of reactions for the thermal atomic layer deposition of Ru on itself. The slab was cut from the crystal at rev-vdW-DF2's lattice (a = 2.711, c = 4.276 Å), and is 6.4 Å thick, with its lowest 50% of atoms held. In rev-vdW-DF2's tests of this slab with Cl, CO and an adatom, a finer k-mesh than the energies' moved an energy of adsorption by up to 0.01 eV (0.5%), a wider cell (where the site was the same) by 0.01 eV (0.6%), and more held layers by 0.07 eV (3.3%), where the percentages are of those energies' mean size.", "method": "Plane-wave PAW DFT in our DFT code. rev-vdW-DF2 made the structures and vibrations, from starts that learned potentials proposed, and r²SCAN+rVV10, optB88-vdW and RPBE are single points on those structures. optB88-vdW is close kin to rev-vdW-DF2, so their agreement shows little. RPBE has no dispersion, so it binds large fragments too weakly, to the slab and to each other. A star marks what is adsorbed. Energies are electronic, with no zero-point energy unless they say so. PET-MAD ran with D3 dispersion. The slab is Ru64, with its lowest 32 atoms held, in a cell of 1.02 nm² by 25 Å, with a dipole correction. Its k-mesh is 2×2 shifted for structures and 3×3 shifted for energies, which are extrapolated from a Gaussian smearing of 0.2 eV. Each energy had a search for lower electronic states. rev-vdW-DF2's also tested for a magnet, and the other methods have spin only where it found one. In a bond or a structure the slab's atoms are marked (s) and the layer's (l), and z is from the slab's highest atom under the layer alone. Atoms count as bonded within 1.22 times the sum of their covalent radii plus 0.1 Å, and hollows of different stacking aren't told apart. Wavenumbers are with the slab held still, so by the reduced mass the stretch of a bond to one of its atoms is too low, by up to about half where that atom is much the lighter. The layer is held still too, so the stretch of a heavy atom's bond to one of its light atoms can be several times too low. The layer's copies are spectators, and whatever the equation names is added to them. Every structure has that same count, which stay whole on the slab but are arranged anew, and its energy is taken against the layer alone, as its own search arranged it, which needn't be the lowest way. What is added can squeeze the spectators into the rest of a small cell, which can cost more than on a wide face at this coverage. Only a metal atom that is added, bare or in a complex, may bond to spectators, and not if one of its ligands is their like. Any other bond to one counts as another species, and so as another step. Whether such a layer would form, or last at a process's temperature, isn't tested here.", "the_layer_alone_in_rev-vdW-DF2": {"copies_by_their_bonds": {"C to 3 Ru; N to 2 Ru": 2}}, "known_errors": ["Against 9 binding energies of H, O and small molecules on Ru, Rh and Ir, derived from measurements, the mean absolute error was 0.33 eV (29% of the mean size) in rev-vdW-DF2, 0.49 (43%) in r²SCAN+rVV10, 0.33 (29%) in optB88-vdW and 0.29 (25%) in RPBE. In rev-vdW-DF2, all of them were too strong. RPBE's error is mostly that of NH₃ and two alkanes, which it binds too weakly or not at all. In rev-vdW-DF2, 7 differences between them of over 0.2 eV (0.61 on average) were 25% off, and 100% had the right sign. So rev-vdW-DF2 missed our pass mark (0.2 eV and 25%, with differences under 50% off and 85% right in sign). Trends between faces are barely tested. No measured case had a halogen, a precursor or a large ligand, or was on Mo or a compound.", "That check is of clean faces. Among spectators only two values were checked, water's binding among O on Ru and CO's barrier to burning among O on Rh (with 0.44 of a layer, against the measured 0.5), and the mean absolute error was 0.18 eV (20% of the mean size) in rev-vdW-DF2, 0.33 (37%) in r²SCAN+rVV10, 0.18 (21%) in optB88-vdW and 0.27 (30%) in RPBE. These are too few for a pass.", "A lower arrangement may exist. A fragment that is no step's reactant has seldom had such a start.", "Of 161 random states and tops on covered faces, a search twice as long from another seed found one lower by over 0.1 eV for 29 (18%), by 1.12 eV at most, and only a higher one for 25. It found one for 1 of the 2 that had none.", "In 14 random cases with no spin in the narrower cells, VASP's r²SCAN+rVV10 gave the saddles' heights over their two ends within 0.008 eV of this program's on average (1.0% of their mean size), and 0.04 eV at worst."], "search": "The learned potential PET-MAD relaxed 56 starts, and then 32 changes to the lowest. Some were set aside, as it broke up (9 starts); it bonded to a spectator (2 starts). Another learned potential relaxed the lowest again. DFT relaxed 5 of the proposed structures.", "reaction": "8 CH4(g) → CCHC(C)CHCHCC* + 14.5 H2(g)", "its_energy_eV": {"covered": {"rev-vdW-DF2": 8.53, "r²SCAN+rVV10": 9.56, "optB88-vdW": 8.72, "RPBE": 11.23, "range": "2.70 eV, 28% of their mean size (1.03 eV without RPBE)", "signs": "agree"}, "clean": {"rev-vdW-DF2": 8.21, "r²SCAN+rVV10": 9.13, "optB88-vdW": 8.53, "RPBE": 11.11}}, "rise_from_the_clean_face_eV": {"rev-vdW-DF2": 0.31, "r²SCAN+rVV10": 0.44, "optB88-vdW": 0.19, "RPBE": 0.12, "range": "0.32 eV, 121% of their mean size (0.25 eV without RPBE)", "signs": "agree"}, "in_rev-vdW-DF2": {"bonded": "C to 3 Ru (×3); C to 2 Ru; C to 1 Ru (×2)", "bonded_on_the_clean_face": "C to 3 Ru (×4); C to 1 Ru (×4)", "bonds_to_the_slab_Å": {"C1–Ru(s)": [1.91, 2.21, 2.24], "C2–Ru(s)": [2.2, 2.36], "C7–Ru(s)": [2.44], "C8–Ru(s)": [1.94, 1.99, 2.11], "C9–Ru(s)": [2.34], "C11–Ru(s)": [2.0, 2.05, 2.07]}, "own_bonds_Å": {"C1–C2": 1.33, "C2–C3": 1.42, "C3–C5": 1.37, "C5–C7": 1.44, "C7–C8": 1.43, "C7–C9": 1.48, "C9–C11": 1.43}, "bader_charge_e": -1.44, "bader_charges_e": {"C1": -0.4, "C2": -0.27, "C3": 0.05, "C5": 0.02, "C7": -0.04, "C8": -0.45, "C9": -0.07, "C11": -0.48}, "work_function_eV": {"the_layer_alone": 5.67, "with_it": 4.92}, "wavenumbers_cm-1": "116 184 210 230 259 287 336 354 379 422 464 488 508 567 615 680 707 763 788 898 923 983 1114 1139 1177 1249 1326 1382 1486 1631 3053 3071 3100", "to_the_nearest_spectators_Å": ["C5–C(l) 3.61", "H10–N(l) 3.64"], "structure_Å": "C1 0.00 0.00 1.39; C2 -0.15 -1.21 1.91; C3 -0.37 -2.03 3.05; H4 -1.04 -1.62 3.82; C5 0.13 -3.30 3.17; H6 -0.15 -3.93 4.01; C7 1.08 -3.77 2.20; C8 1.66 -2.87 1.25; C9 1.77 -5.08 2.15; H10 1.57 -5.85 2.90; C11 2.88 -5.09 1.26; Ru(s) -1.22 -1.20 -0.01; Ru(s) 0.17 1.28 -0.02; Ru(s) 1.50 -1.18 0.22; Ru(s) 0.15 -3.57 -0.05; Ru(s) 2.96 -3.51 -0.04; Ru(s) 1.46 -5.88 -0.03; Ru(s) 4.24 -5.89 0.04; C(l) -2.37 -5.20 1.40; N(l) 1.01 -9.29 1.87"}, "run_times": ["a search for a fragment's layers with the learned potential PET-MAD (92 atoms): 2,597 s on 16 vCPUs (AMD EPYC).", "anneals by molecular dynamics, and relaxations with a learned potential, and not DFT (68 atoms): 94 s on one shared H100.", "relaxations with a learned potential, and not DFT, 2 runs (68 to 79 atoms): 1 to 3 s each on one shared H100.", "rev-vdW-DF2 relaxation of a slab in our DFT code, 10 runs (68 to 79 atoms): 43 to 461 s each on 16 vCPUs (AMD EPYC, Intel Xeon).", "rev-vdW-DF2 single point on a slab in our DFT code, with a search for lower electronic states, 4 runs (68 to 79 atoms): 57 to 323 s each on 16 vCPUs (AMD EPYC, Intel Xeon).", "a search for a fragment's poses with the learned potential PET-MAD (75 atoms): 595 s on 16 vCPUs (AMD EPYC).", "a search for a fragment's poses among spectators with the learned potential PET-MAD (79 atoms): 596 s on 16 vCPUs (Intel Xeon).", "r²SCAN+rVV10 single point on a slab in our DFT code, with a search for lower electronic states, 2 runs (68 to 79 atoms): 257 to 317 s each on 16 vCPUs (Intel Xeon).", "optB88-vdW single point on a slab in our DFT code, with a search for lower electronic states, 2 runs (68 to 79 atoms): 54 to 56 s each on 16 vCPUs (AMD EPYC).", "RPBE single point on a slab in our DFT code, with a search for lower electronic states, 2 runs (68 to 79 atoms): 46 to 53 s each on 16 vCPUs (AMD EPYC).", "rev-vdW-DF2 force constants of an adsorbate by finite differences in our DFT code, 2 runs (79 atoms): 431 to 855 s each on 16 vCPUs (AMD EPYC, Intel Xeon)."]}